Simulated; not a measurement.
{"formula": "CsVS3", "space_group": "P-1", "property": "effective masses", "method": {"name": "r²SCAN+rVV10 without spin–orbit coupling or phonons, as the bare bands' conductivity masses, averaged over each edge's carriers at 300 K", "program": "The DFT code and BoltzTraP2 26.3.1"}, "notes": ["A carrier's mass is the harmonic mean over directions.", "The distance to the next band is the least at one k-point, among the states within 0.1 eV of the edge.", "The moments are held in their order, which a real crystal may have lost at 300 K. Another order, even of nearly the same energy, can halve or double a heavy mass.", "The remaining notes are on the crystal's structure and ground state.", "Without a U, the gap in r²SCAN+rVV10 of a compound with moments on an open d shell can be several times too narrow.", "r²SCAN+rVV10 can choose the wrong magnetic order, or give one to a crystal that really has none."], "caution": "Some of these results are doubtful; see the notes after them.", "values": {"electron_mass_mₑ": 5.9, "electron_masses_by_direction_mₑ": {"at 2° from a": 2.4, "at 19° from b": 15, "at 10° from the normal to the ab plane": 40}, "electron_density_of_states_mass_mₑ": 7.8, "effective_density_of_conduction_states_at_300_K_per_cm3": 5.5e+20, "distance_to_the_next_conduction_band_of_its_spin_eV": 0.02, "hole_mass_mₑ": 2.2, "hole_masses_by_direction_mₑ": {"along a": 0.82, "at 13° from c": 8.7, "at 13° from the normal to the ac plane": 39}, "hole_density_of_states_mass_mₑ": 3.5, "effective_density_of_valence_states_at_300_K_per_cm3": 1.7e+20, "distance_to_the_next_valence_band_of_its_spin_eV": 0.26}, "structure": {"cell": {"a": 5.951, "b": 7.106, "c": 7.898, "alpha": 119.55, "beta": 92.06, "gamma": 108.02}, "sites": [["Cs", "2i", 0.2911, 0.294, 0.1401], ["V", "2i", 0.2237, 0.937, 0.5038], ["S", "2i", 0.1624, 0.6516, 0.5833], ["S", "2i", 0.1658, 0.2654, 0.6911], ["S", "2i", 0.4012, 0.905, 0.2566]], "relaxed_in": "r²SCAN+rVV10", "starting_structure": "a calculated one from the Alexandria database"}, "ground_state": {"method": "r²SCAN+rVV10", "program": "dft", "energy_above_hull_meV_per_atom": 13, "magnetic_order": "antiferromagnetic"}, "notes_on_the_results": {"notes": ["HSE06 puts a band edge in another valley, so the masses may differ from these.", "The gap of these bands, 0.55 eV, is well under HSE06's, 1.14, but HSE06 can overstate the gaps of such compounds, so either may be the nearer.", "The real crystal may be a metal, without these band edges.", "The magnetic cell is twice as large as the crystal's primitive cell. That folds the bands, so the next band can be the same one, brought from another wavevector.", "The remaining notes are on the crystal's structure and ground state.", "The crystal's relaxation moved far from the starting structure."], "on_the_method": {"known_error": "We have no test on magnets or on bands as narrow as its electrons', whose masses depend strongly on the functional, and whose real carriers often hop as small polarons."}}, "run_times": {"this_property": ["r²SCAN+rVV10 single point with band energies, 6 runs (20 atoms, 90 k-points, spin-polarised): from 17 s (bands at 1 k-point) to 1.7 min (bands at 320 k-points) on 16 vCPUs (Intel Xeon), summing to 6.4 min.", "BoltzTraP2, band interpolation and Boltzmann transport (20 atoms, 12 bands, 569 irreducible k-points): 5 s on 4 vCPUs (Intel Xeon).", "Together these used 1.7 vCPU-hours."]}}